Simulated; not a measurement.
{"formula": "C8H28Cu2N12O6S6", "space_group": "P-1", "property": "relaxed structure and formation energy", "method": {"name": "r²SCAN+rVV10", "program": "dft", "known_error": "On molecular and organic crystals with hydrogen in our tests, none with a Hubbard U, it put 14 formation energies 0.1 eV per atom below their measured enthalpies, and made volumes 5% too small, on average. Its competing phases and elements may have used any of our builds. Put on one zero, their energies agreed within 0.13 meV per atom in nine of ten, but about one magnetic run in fifty ended in another state."}, "notes": ["The hull is built from a list of measured and predicted phases of these elements, in the same method. Most of those were relaxed by a learned potential and then loosely by DFT, which in a few left the potential's cell as it was.", "In our tests the cohesive energies of 22 transition metals missed by 0.4 eV per atom on average, and a compound carries its elements' errors in proportion.", "The formation energy leaves out zero-point energy, which matters with so much hydrogen, and in our tests those of compounds rich in N–H bonds lay 0.06 to 0.19 eV per atom below their measured enthalpies.", "The cohesive energy is relative to free atoms, and not to free molecules.", "An organic compound can lie far above the hull and still keep, since its bonds change only over high barriers.", "The groups are judged by their atoms' distances, and leave out bonds to metals.", "A label such as C1 counts that element's sites, in the structure's order.", "The formation energy is relative to fcc Cu, graphite, O₂ molecules, N₂ molecules, H₂ molecules and orthorhombic S₈.", "Our list of phases has no other structure of this formula, so none was compared.", "r²SCAN+rVV10 puts Cu's and Ag's filled d levels too high, so such a compound's gap is typically 0.6 to 1.1 eV too narrow, and can close."], "structure": {"cell": {"a": 5.714, "b": 9.5, "c": 11.888, "alpha": 96.48, "beta": 92.31, "gamma": 102.47}, "sites": [["Cu", "2i", 0.0129, 0.047, 0.402], ["C", "2i", 0.0374, 0.1077, 0.8606], ["C", "2i", 0.0941, 0.3379, 0.2864], ["C", "2i", 0.3007, 0.2686, 0.6288], ["C", "2i", 0.4152, 0.5478, 0.98], ["O", "2i", 0.3023, 0.604, 0.053], ["O", "2i", 0.4127, 0.138, 0.0898], ["O", "2i", 0.4075, 0.5616, 0.8749], ["N", "2i", 0.0256, 0.2066, 0.9477], ["N", "2i", 0.0541, 0.4181, 0.2058], ["N", "2i", 0.1488, 0.3502, 0.6036], ["N", "2i", 0.2039, 0.0307, 0.8669], ["N", "2i", 0.3187, 0.3399, 0.3208], ["N", "2i", 0.4404, 0.3041, 0.7238], ["H", "2i", 0.0309, 0.3146, 0.5347], ["H", "2i", 0.1094, 0.4245, 0.6634], ["H", "2i", 0.1039, 0.7344, 0.0517], ["H", "2i", 0.1173, 0.5895, 0.8265], ["H", "2i", 0.1295, 0.2082, 0.0194], ["H", "2i", 0.1901, 0.4781, 0.1667], ["H", "2i", 0.2135, 0.954, 0.8018], ["H", "2i", 0.3185, 0.0467, 0.9371], ["H", "2i", 0.3502, 0.2733, 0.3779], ["H", "2i", 0.3666, 0.0891, 0.1562], ["H", "2i", 0.4266, 0.3877, 0.7833], ["H", "2i", 0.456, 0.3859, 0.2765], ["H", "2i", 0.4473, 0.7607, 0.2572], ["H", "2i", 0.5096, 0.2337, 0.1176], ["S", "2i", 0.145, 0.7628, 0.6523], ["S", "2i", 0.1637, 0.9205, 0.2568], ["S", "2i", 0.328, 0.117, 0.5385]], "relaxed_in": "r²SCAN+rVV10", "before_relaxation": {"source": "a calculated one from the Materials Cloud three-dimensional crystals database, as copied in the data set Massive Atomic Diversity", "space_group": "P-1", "cell": {"a": 5.832, "b": 9.596, "c": 11.629, "alpha": 95.83, "beta": 91.56, "gamma": 99.38}, "sites": [["Cu", "2i", 0.0197, 0.0487, 0.4029], ["C", "2i", 0.0272, 0.1039, 0.8589], ["C", "2i", 0.0835, 0.3379, 0.289], ["C", "2i", 0.2846, 0.2614, 0.6297], ["C", "2i", 0.4123, 0.5471, 0.9808], ["O", "2i", 0.2907, 0.5961, 0.0567], ["O", "2i", 0.3947, 0.1432, 0.0838], ["O", "2i", 0.4074, 0.5675, 0.874], ["N", "2i", 0.0167, 0.2047, 0.945], ["N", "2i", 0.0385, 0.4282, 0.2143], ["N", "2i", 0.1221, 0.3378, 0.6062], ["N", "2i", 0.1958, 0.0267, 0.8633], ["N", "2i", 0.3024, 0.3313, 0.319], ["N", "2i", 0.434, 0.3018, 0.7199], ["H", "2i", 0.0085, 0.3008, 0.5362], ["H", "2i", 0.0836, 0.4177, 0.6642], ["H", "2i", 0.109, 0.7307, 0.0541], ["H", "2i", 0.1299, 0.583, 0.8216], ["H", "2i", 0.1311, 0.2089, 0.0151], ["H", "2i", 0.169, 0.484, 0.1699], ["H", "2i", 0.2025, 0.9469, 0.7981], ["H", "2i", 0.3143, 0.0457, 0.9326], ["H", "2i", 0.3344, 0.2598, 0.3751], ["H", "2i", 0.3483, 0.089, 0.1505], ["H", "2i", 0.4272, 0.3901, 0.7774], ["H", "2i", 0.4362, 0.3803, 0.2747], ["H", "2i", 0.4479, 0.7628, 0.2622], ["H", "2i", 0.4956, 0.2324, 0.1147], ["S", "2i", 0.1445, 0.7648, 0.651], ["S", "2i", 0.1795, 0.9289, 0.2551], ["S", "2i", 0.3132, 0.1075, 0.5424]]}}, "values": {"formation_energy_eV_per_atom": -0.447, "energy_above_hull_meV_per_atom": 53, "cohesive_energy_eV_per_atom": 4.13, "band_gap_eV": 2.03, "gap_is_direct": true, "least_direct_gap_eV": 2.03, "density_g_per_cm3": 1.88, "volume_Å3_per_atom": 10.08, "magnetic_order": "none", "covalent_groups_of_non_metals_per_formula_unit": {"CH4N2S": 6, "C2O4": 1, "H2O": 2}, "dimensions_of_bonding": 0, "is_polar": false, "nearest_neighbours_Å": {"O–H": 0.97, "N–H": 1.01, "C–O": 1.24, "C–N": 1.32, "C–S": 1.73, "Cu–S": 2.29}, "neighbours": {"Cu": "4 S at 2.29 to 2.40 Å and 1 Cu at 2.59 Å [CuS₄ tetrahedron, angles 104 to 114°]", "C1, C2 and C3": "2 N at 1.32 to 1.33 Å (118 to 120° apart) and 1 S at 1.73 to 1.74 Å", "C4": "2 O at 1.24 and 1.27 Å (126° apart) and 1 C at 1.56 Å", "O1 and O3": "1 C at 1.24 to 1.27 Å", "O2": "2 H at 0.97 and 0.98 Å (107° apart)", "N1, N2, N3, N4, N5 and N6": "2 H at 1.01 to 1.02 Å (117 to 120° apart) and 1 C at 1.32 to 1.33 Å", "H1, H7 and H13": "1 N at 1.01 to 1.02 Å, facing 1 S at 2.35 to 2.45 Å (N–H···S 164 to 168°)", "H2": "1 N at 1.01 Å, facing 1 N at 2.39 Å (N–H···N 170°)", "H3, H4, H6, H8 and H11": "1 N at 1.02 Å, facing 1 O at 1.82 to 1.94 Å (N–H···O 149 to 171°)", "H5 and H12": "1 N at 1.01 to 1.02 Å, facing 1 O at 2.06 Å (N–H···O 146 to 151°)", "H9": "1 N at 1.01 Å, facing 1 S at 2.54 Å (N–H···S 165°)", "H10": "1 O at 0.98 Å, facing 1 S at 2.25 Å (O–H···S 158°)", "H14": "1 O at 0.97 Å, facing 1 O at 1.89 Å (O–H···O 154°)", "S1 and S2": "1 C at 1.73 Å and 1 Cu at 2.29 to 2.33 Å (C–S–Cu 102 to 108°)", "S3": "1 C at 1.74 Å and 2 Cu at 2.31 and 2.40 Å"}, "lowest_mixture_of_other_formulas": [{"formula": "NH4CH2O2N", "space_group": "Ibam", "share_of_atoms": 0.532, "formation_energy_eV_per_atom": -0.731, "structure_is_from": "the Materials Project"}, {"formula": "C3H6N6", "space_group": "P2_1/c", "share_of_atoms": 0.188, "formation_energy_eV_per_atom": -0.23}, {"formula": "(NH4)2S5", "space_group": "P2_1/c", "share_of_atoms": 0.161, "formation_energy_eV_per_atom": -0.3, "structure_is_from": "the Materials Project"}, {"formula": "CuS", "space_group": "R-3m", "share_of_atoms": 0.043, "formation_energy_eV_per_atom": -0.291, "structure_is_from": "our own calculations"}, {"formula": "C", "share_of_atoms": 0.043}, {"formula": "CuS2", "space_group": "Pnnm", "share_of_atoms": 0.032, "formation_energy_eV_per_atom": -0.214, "structure_is_from": "the Materials Project"}], "energy_above_that_mixture_meV_per_atom": 53}, "notes_on_the_results": {"notes": ["DFT reaches this structure both by itself and after a learned potential has taken the relaxation's first steps. No distortion of lower symmetry was looked for, except any that an order of spins or orbitals brings, so the crystal may be unstable against one.", "Through its 4 S, Cu shares an edge with 1 Cu. That count leaves out C, O and N.", "The strongest bonds, judged by their lengths, form separate Cu₂C₆N₁₂H₂₄S₆, C₂O₄ and H₂O groups, and the shortest contact between those is O–H at 1.82 Å. Between atoms other than H it is O–O at 2.79 Å.", "The CuS in the mixture lies 8 meV per atom below a measured form, which is in space group P6_3/mmc (COD 9009723).", "No moments survive from a start with parallel spins.", "The band gap is direct, at the zone-boundary point k = (0.5, −0.5, 0.5). The valence bands are as high at the zone-boundary point k = (0.5, −0.5, 0), to within 0.01 eV. Here k is in the reciprocal axes of the conventional cell."]}, "run_times": {"relaxation_and_ground_state": ["The learned potential PET-MAD, first guess at the structure, which DFT may not use (62 atoms): 45 s on 4 vCPUs (AMD EPYC).", "r²SCAN+rVV10 single point, 2 runs (62 atoms, 16 k-points, spin-polarised): 10 to 27 s each on 16 vCPUs.", "r²SCAN+rVV10 relaxation, 3 runs (62 atoms): from 14 s (12 k-points, 9 steps) to 63 s (80 k-points, 2 steps) on 16 vCPUs, summing to 1.9 min.", "r²SCAN+rVV10 single point with band energies, 2 runs (62 atoms, 16 k-points): 10 s (bands at 16 k-points) and 17 s (bands at 53 k-points) on 16 vCPUs (AMD EPYC).", "Together these used 50 vCPU-minutes."]}}